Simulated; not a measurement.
{"formula": "BaPt2GaSi", "space_group": "P4/nmm", "property": "plasma frequency and Fermi velocity", "method": {"name": "r²SCAN", "program": "The DFT code and BoltzTraP2 26.3.1", "known_error": "In our tests on 28 metals, its plasma frequencies missed the measured ones by 13% in the median and were mostly too high, most of all in the magnets Fe and FeSn, at 1.7 and 2.6 times the measured."}, "notes": ["BoltzTraP2 interpolated the bands from 1650 irreducible k-points. The sums over the Fermi surface are at 300 K, without spin–orbit coupling. The plasma frequency is Drude's, unscreened. All electrons are taken to have one mean free path λ, which isn't calculated. Correlations that make electrons heavier are left out."], "values": {"plasma_frequency_eV": 4.32, "rms_fermi_velocity_1e5_m_per_s": 4.69, "resistivity_times_mean_free_path_1e-16_ohm_m2": 13.2, "lowest_plasma_frequency_eV": 2.86, "highest_plasma_frequency_eV": 4.89, "resistivity_times_mean_free_path_along_best_axis_1e-16_ohm_m2": 10.2, "resistivity_times_mean_free_path_along_worst_axis_1e-16_ohm_m2": 32.3}, "structure": {"origin_choice": 2, "cell": {"a": 4.439, "c": 10.283}, "sites": [["Ba", "2c", 0.25, 0.25, 0.2507], ["Pt", "2a", 0.75, 0.25, 0], ["Pt", "2c", 0.25, 0.25, 0.6376], ["Ga", "2b", 0.75, 0.25, 0.5], ["Si", "2c", 0.25, 0.25, 0.8872]], "relaxed_in": "r²SCAN", "starting_structure": "a calculated one from the Open Quantum Materials Database"}, "ground_state": {"method": "r²SCAN", "program": "dft", "energy_above_hull_meV_per_atom": 100, "magnetic_order": "none"}, "notes_on_the_results": {"notes": ["The plasma frequency is 4.89 eV in the ab plane and 2.86 along c, with a root mean square of 4.32. On their own k-mesh, these sums have 0.66 states per eV and atom at the Fermi level.", "The resistivity times λ is 10.2 × 10⁻¹⁶ Ω m² in the ab plane and 32.3 along c, with a harmonic mean of 13.2."]}, "run_times": {"this_property": ["r²SCAN single point with band energies (10 atoms, 256 k-points, bands at 50 k-points): 24 s on 4 vCPUs (AMD EPYC).", "r²SCAN single point with band energies, 9 runs (10 atoms, 256 k-points): from 11 s (bands at 115 k-points) to 25 s (bands at 825 k-points) on 16 vCPUs (AMD EPYC), summing to 2.6 min.", "BoltzTraP2, band interpolation and Boltzmann transport, 5 runs (10 atoms, 8 bands): from 5 s (50 irreducible k-points) to 24 s (1,650 irreducible k-points) on 4 vCPUs (AMD EPYC), summing to 48 s.", "Together these used 46 vCPU-minutes."]}}